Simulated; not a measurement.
{"formula": "Ba4Hg3In", "space_group": "I4/mmm", "property": "relaxed structure and formation energy", "method": {"name": "r²SCAN", "program": "our DFT code", "known_error": "On alloys and other crystals with few anions or none in our tests, it missed measured formation enthalpies by 0.05 eV per atom and volumes by 1.5% on average. Its competing phases and elements may have used any of our builds. Put on one zero, their energies agreed within 0.13 meV per atom in nine of ten, but about one magnetic run in fifty ended in another state."}, "notes": ["A learned potential took the relaxation's first steps, and DFT finished it. No distortion of lower symmetry was looked for, except any that an order of spins or orbitals brings, so the crystal may be unstable against one.", "The values with spin–orbit coupling rest on a further run, with no atom moved. All the others leave it out. In our tests on six compounds, our DFT code and VASP differed by 0.01 eV per atom on average in the coupling's effect on the formation energy.", "The hull is built from a list of measured and predicted phases of these elements, in the same method. Most of those were relaxed by a learned potential and then loosely by DFT, which in a few left the potential's cell as it was.", "The states at the Fermi level are averaged over about 0.1 eV.", "A label such as Hg1 counts that element's sites, in the structure's order.", "Our list of phases has no other structure of this formula, so none was compared."], "values": {"formation_energy_eV_per_atom": -0.579, "energy_above_hull_meV_per_atom": 11, "cohesive_energy_eV_per_atom": 2.07, "band_gap_eV": 0.0, "states_at_fermi_level_per_eV_per_atom": 0.71, "unenhanced_sommerfeld_coefficient_mJ_per_K2_per_mol_of_atoms": 1.67, "density_g_per_cm3": 7.13, "volume_Å3_per_atom": 36.88, "magnetic_order": "none", "formation_energy_with_spin_orbit_eV_per_atom": -0.613, "band_gap_with_spin_orbit_eV": 0.0, "states_at_fermi_level_with_spin_orbit_per_eV_per_atom": 0.71, "dimensions_of_bonding": 3, "is_polar": false, "nearest_neighbours_Å": {"Ba–Hg": 3.61, "Ba–In": 3.64}, "neighbours": {"Ba": "6 Hg (2 at 3.61, 2 at 3.63 and 2 at 3.64 Å), 2 In at 3.64 Å and 6 Ba (1 at 4.14, 4 at 4.20 and 1 at 4.21 Å)", "Hg1": "8 Ba at 3.64 Å [cube]", "Hg2": "8 Ba (4 at 3.61 and 4 at 3.63 Å)", "In": "8 Ba at 3.64 Å"}, "lowest_mixture_of_other_formulas": [{"formula": "BaHg", "space_group": "Pm-3m", "share_of_atoms": 0.75, "formation_energy_eV_per_atom": -0.593, "structure_is_from": "the Materials Project"}, {"formula": "BaIn", "space_group": "Cmcm", "share_of_atoms": 0.25, "formation_energy_eV_per_atom": -0.579, "structure_is_from": "the Materials Project"}], "energy_above_that_mixture_meV_per_atom": 11}, "structure": {"cell": {"a": 5.943, "c": 16.708}, "sites": [["Ba", "8g", 0, 0.5, 0.126], ["Hg", "2a", 0, 0, 0], ["Hg", "4e", 0, 0, 0.2512], ["In", "2b", 0, 0, 0.5]], "relaxed_in": "r²SCAN", "before_relaxation": {"source": "a calculated one from the Alexandria database", "space_group": "I4/mmm", "cell": {"a": 5.997, "c": 16.834}, "sites": [["Ba", "8g", 0, 0.5, 0.1256], ["Hg", "2a", 0, 0, 0], ["Hg", "4e", 0, 0, 0.2519], ["In", "2b", 0, 0, 0.5]]}}, "notes_on_the_results": {"notes": ["The formation energy is relative to bcc Ba, solid Hg and tetragonal In.", "The relaxed crystal is itself among the listed phases, one from Alexandria.", "No lower state came from starting with parallel or opposed spins."]}, "run_times": {"relaxation_and_ground_state": ["The learned potential PET-MAD, first guess at the structure, which DFT may not use (8 atoms): 12 s on 4 vCPUs (Intel Xeon).", "Our DFT code, r²SCAN single point, 6 runs (8 atoms): from 12 s (147 k-points, light settings) to 28 s (147 k-points, spin-polarised, light settings) on 4 vCPUs (Intel Xeon), summing to 1.8 min.", "Our DFT code, r²SCAN single point, 2 runs (16 atoms, 72 k-points, spin-polarised, light settings): 11 to 12 s each on 16 vCPUs (Intel Xeon).", "Our DFT code, r²SCAN relaxation (8 atoms, 147 k-points, 5 steps): 25 s on 4 vCPUs (Intel Xeon).", "Our DFT code, r²SCAN relaxation (8 atoms, 288 k-points, 4 steps): 18 s on 16 vCPUs (Intel Xeon).", "Our DFT code, r²SCAN single point with band energies (8 atoms, 147 k-points, bands at 87 k-points): 11 s on 16 vCPUs (Intel Xeon).", "Our DFT code, r²SCAN single point with density of states (8 atoms, 75 k-points, 600-point k-mesh for the density of states): 21 s on 4 vCPUs (Intel Xeon).", "Our DFT code, r²SCAN+SOC single point with density of states (8 atoms, 75 k-points, 600-point k-mesh for the density of states): 24 s on 16 vCPUs (Intel Xeon).", "Together these used 31 vCPU-minutes."]}}